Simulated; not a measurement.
{"formula": "MgSn(BO3)2", "space_group": "R-3", "property": "point defect", "of": {"defect": "Mg on Sn's site"}, "method": {"name": "r²SCAN supercell at one k-point, searched from several starting structures in PBEsol, relaxed in VASP, given its energies by single points in our DFT code, corrected for its size, and set against HSE06's band edges", "program": "VASP 6.6.1 for the supercells' structures, with our DFT code for their energies, our DFT code for the band edges and the permittivity, and pydefect 0.10.1 for the correction", "known_error": "This sort of defect wasn't checked systematically, but donors' levels deeper than 0.1 eV were 0.4 eV from measured ones on average, and anion vacancies' 0.6 eV, and localised holes were up to 0.8 eV too deep; formation energies were 0.5 eV off for Schottky and Frenkel pairs, nearly all in halides, and a like calculation of neutral oxygen vacancies was 0.8 eV off. All those tests but the oxygen vacancies' had VASP's energies for the supercells, and not our DFT code's. The cells weren't relaxed again in our DFT code, which would usually change the energies only slightly. A capture's relaxation and emission peak are more sensitive to that."}, "notes": ["Charges from +2 to −2 were calculated, in a supercell of 110 atoms whose images lie 10.3 Å apart. There, at one mean-value k-point, away from Γ, VASP relaxed 18 defect structures with PBEsol, and then, with r²SCAN, the best at each charge that the defect held. A relaxation stops, often at its first step in the second functional, once it is predicted to gain under 4 meV more in the first or 8 meV in the second, and that gain is counted. One that runs out of steps may have up to 50 meV left. The size correction (after Kumagai and Oba) uses a static permittivity of 7.4 to 8.4 by axis.", "Each charge's spin was chosen at a k-point that splits degenerate levels, and in PBEsol unless another came close there, so a higher one may be the true one. Only the nearest neighbours are listed, so longer bonds may be left out. HSE06 often makes so wide a gap too narrow, by a few tenths of an eV or, in the widest, by over 2 eV, so levels may lie further from one edge or both than is given, and one just inside the true gap may be missed. The edges' error also passes into the formation energies of charged states, and of those with a shallow or localised carrier.", "The remaining notes are on the crystal's structure and ground state.", "The gap in r²SCAN is typically 20 to 30% too narrow, by our tests."], "caution": "Some of these results are doubtful; see the notes after them.", "structure": {"cell": {"a": 4.715, "c": 14.937}, "sites": [["Mg", "3a", 0, 0, 0], ["Sn", "3b", 0, 0, 0.5], ["B", "6c", 0, 0, 0.248], ["O", "18f", 0.0024, 0.2932, 0.2485]], "relaxed_in": "r²SCAN", "starting_structure": "a calculated one from the Materials Project"}, "values": {"host_band_gap_eV": 5.84, "stable_charges": [-1, -2], "further_charges_may_be_stable": true, "transition_levels": [{"charges": "-1/-2", "above_valence_band_eV": 2.52, "below_conduction_band_eV": 3.32, "kind": "hole localised at the defect"}], "formation_energy_with_fermi_level_at_valence_band_top_eV": {"-1": 5.0, "-2": 7.52}, "formation_energy_with_fermi_level_in_mid_gap_eV": 1.68, "growth_for_these_energies": {"favours_the_defect": "most", "chemical_potentials_from_elements_at_0_K_eV": {"Mg": -5.01, "Sn": -3.41}, "in_equilibrium_with": ["O₂ gas at 1000 K and 1 bar", "solid Mg₂B₂O₅ from the Materials Project"]}, "opposite_growth": {"chemical_potentials_from_elements_at_0_K_eV": {"Mg": -4.06, "Sn": -0.2}, "in_equilibrium_with": ["solid SnO₂ from the Materials Project", "solid MgB₄O₇ from the Materials Project", "solid Sn₃B₄O₉ from OQMD"], "adds_to_formation_energy_eV": 2.26}, "unpaired_electrons": {"-1": 1, "-2": 0}, "capture_of_a_carrier": {"charge_before": -1, "captures": "electron", "zero_phonon_line_eV": 3.32, "relaxation_energy_eV": 1.27, "mean_phonon_energy_meV": 104, "huang_rhys_factor": 12.2, "classical_barrier_to_nonradiative_capture_eV": 0.83, "emission_peak_if_radiative_eV": 2.05, "emission_width_at_300_K_eV": 0.87}}, "ground_state": {"method": "r²SCAN", "program": "our DFT code", "energy_above_hull_meV_per_atom": 0, "magnetic_order": "none"}, "notes_on_the_results": {"notes": ["Aligned by the mean electrostatic potential, HSE06's valence-band top lies 0.89 eV below r²SCAN's, and its conduction-band bottom 0.25 eV above r²SCAN's, whose gap is 4.70 eV with the supercell's settings. These values leave out spin–orbit coupling, which hardly changes the ground state's gap. Unless it is said below, a deep level stays put while those edges move, so its depth changes by that edge's shift.", "The formation energies and levels are from single points in our DFT code with r²SCAN, at the same k-point, on the structures that VASP relaxed: the perfect cell's and the defect's at charges of +2, +1, 0, −1 and −2, and also as the trapped hole distorts it. The elements' energies are our DFT code's too, as the chemical potentials are. The structures, the spins, the orbitals that decide which states count and the relaxation that follows a capture are VASP's. So are r²SCAN's own gap and band edges above, and the energy by which the perfect crystal traps a carrier, which therefore compares only roughly with the energies here.", "At the level (−1/−2) the hole is localised on a single O (one with 1 B and 2 Mg neighbours). Its energy is taken from the orbital that it empties, in the distorted cell with that orbital filled, since r²SCAN would spread it out, and moves with the valence-band top from r²SCAN to HSE06.", "At a charge of −2, it has 6 O at 2.11 Å, where Sn had 6 O at 2.07 Å. At a charge of +1, with three unpaired electrons and 59% of the atoms' spin on six O, it has 6 O at 2.10 Å, where Sn had 6 O at 2.07 Å. At a charge of −1 the defect has the localised hole. 78% of its orbital is on one O, with 8% on another O nearby. The first O's bond to B, of 1.33 Å, lengthens by 0.07 Å, and its 2 bonds to Mg, of 2.01 to 2.11 Å, lengthen by between 0.14 and 0.23 Å.", "At a charge of −1 the defect can capture an electron from the conduction-band bottom, which frees 3.32 eV. The atoms then move, by 1.8 amu^½ Å in mass-weighted distance, and give 1.27 eV to phonons, so the emission peaks at 2.05 eV. Of that relaxation, 0.36 eV is the correction for the cell's size, mostly for the ions' polarisation beyond it. The motion and its forces are only those within the cell. By the forces that set off that motion, the phonons' mean energy is 104 meV, and so the Huang–Rhys factor is 12. That makes the band 0.86 eV wide at half its height in the cold, and 0.87 eV at 300 K. The two states' parabolas cross 0.83 eV up, which is the classical barrier to capture without light. Any error in HSE06's gap passes into these energies. Stiff modes rule the phonons' mean energy, so the Huang–Rhys factor is a lower bound. The electron is taken from its band's edge, though by this method it first traps itself in this crystal, by 0.64 eV, which would lower the zero-phonon line by as much. In our tests in GaN, this method's emission peaks were 0.15 to 0.9 eV too low.", "These further numbers aren't settled. A state at a charge of +2 isn't counted, since this method can't put a further, loosely held hole on the same footing as the trapped first one. If it is counted, then by r²SCAN's own states, at +2, +1, 0, −1 and −2, without the trapped one, (+2/+1) lies 0.54 eV above the valence-band top.", "At a charge of +1, but for the move of the valence-band top to HSE06's, holes are bound hardly more deeply than in the perfect crystal, if at all, and may lie on the host. So that charge isn't counted. By this method a hole also traps itself in the perfect crystal, by 0.70 eV, so no more than the rest of its depth binds it to the defect. Whether a charge more positive than −1 is stable isn't known, since that turns on an energy that this method can't give.", "These numbers aren't settled, and are only for information. With the Fermi level at the valence-band top, the formation energy came out at 3.08 eV at a charge of +1 and 4.07 eV at 0. Counted from the valence-band top, the runs put the level (+1/−1) at 0.96 eV.", "O₂ is taken as no richer than at 1000 K and 1 bar, and all else is at 0 K. With the Fermi level less than 2.08 eV below the conduction-band bottom its energy is below zero, so it would form until it had pushed the Fermi level back."]}, "run_times": {"this_property": ["Our DFT code, r²SCAN single point, 8 runs: from 6 s (10 atoms, 100 k-points) to 2.4 min (110 atoms, 1 k-point, spin-polarised) on 4 vCPUs, summing to 9.0 min.", "Our DFT code, HSE06 single point with band energies (10 atoms, 4×4×4 k-mesh, bands at 1 k-point): 15 s on 16 vCPUs (AMD EPYC).", "Our DFT code, r²SCAN single point with band energies, 2 runs (10 atoms, 200 k-points): 6 s (bands at 21 k-points) and 8 s (bands at 4 k-points) on 4 vCPUs.", "Our DFT code, r²SCAN DFPT Γ-point phonons, permittivity and Born charges with their ground state (10 atoms, 100 k-points, further k-points of its own for the field's response): 16 s on 16 vCPUs (AMD EPYC).", "pydefect, finite-size charge corrections, 24 runs: 2 to 13 s each on 4 vCPUs, summing to 95 s.", "Its runs, timed or not, include those on the perfect crystal, and any on an element, but not those behind its hull of competing phases."]}}